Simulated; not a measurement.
{"formula": "Ti2MoSn", "space_group": "P4/mmm", "property": "surface energy and work function", "of": {"face": "(0 0 1)", "termination": "half a plane of Sn, with Ti at 1.67 Å beneath it as cut"}, "method": {"name": "r²SCAN on a slab", "program": "dft", "known_error": "In our r²SCAN tests, work functions were 0.2 eV too low on average and up to 0.7 (37 faces of 16 crystals), and five elements' mean surface energies within 21% of measurement; compounds' are untested."}, "notes": ["The surface stress is rough: in our test on one face of a metal, it went from 0.8 to 1.9 N/m with the mesh and the thickness.", "The cut leaves half of one plane on each side, and a face that ends in a whole plane can have very different values.", "The cut breaks 35.5 Ti–Sn (2.90 Å), 8.9 Mo–Sn (3.06 Å), 8.9 Sn–Sn (3.36 Å) and 8.9 Ti–Ti (3.34 Å) bonds per nm², for the two new faces together.", "The slab is bare and stoichiometric. A learned potential (PET-OMat) chose its cut and starting positions, from which r²SCAN relaxed it. A reconstruction may have been missed, and no other thickness was tried.", "The values leave out spin–orbit coupling."], "values": {"surface_energy_J_per_m2": 1.63, "work_function_eV": 4.8, "tensile_surface_stress_averaged_over_directions_N_per_m": 3.9, "outer_atoms_move_out_from_slab_middle_A": {"Sn": -0.09}}, "structure": {"cell": {"a": 3.357, "c": 6.122}, "sites": [["Ti", "2g", 0, 0, 0.2269], ["Mo", "1c", 0.5, 0.5, 0], ["Sn", "1d", 0.5, 0.5, 0.5]], "relaxed_in": "r²SCAN", "starting_structure": "a calculated one from the Open Quantum Materials Database", "slab": {"atoms": 24, "thickness_A": 18.4, "surface_cell": {"a": 3.36, "b": 6.71, "gamma": 90.0}}}, "ground_state": {"method": "r²SCAN", "program": "dft", "energy_above_hull_meV_per_atom": 36, "magnetic_order": "none"}, "notes_on_the_results": {"notes": ["Another cut of this face gives 1.67 J/m², as the mean of its two sides.", "The remaining notes are on the crystal's structure and ground state.", "The crystal lies 36 meV per atom above another structure of this formula, one built by analogy with a form of Ti₂NbSn, in space group Cmcm."]}, "run_times": {"this_property": ["The learned potential PET-OMat, first guess at the structure, which DFT may not use (4 atoms): 10 s on 4 vCPUs (AMD EPYC).", "The learned potential PET-OMat, screening and relaxations of candidate slabs, 3 runs (at most 112 atoms): from 21 s (1 face) to 2.3 min (14 faces) on 16 vCPUs (AMD EPYC), summing to 3.2 min.", "r²SCAN relaxation in a fixed cell, 3 runs (cell with vacuum): from 25 s (12 atoms, 121 k-points, 4 steps) to 4.8 min (24 atoms, 66 k-points, 5 steps) on 4 vCPUs (AMD EPYC), summing to 6.4 min.", "r²SCAN relaxation in a fixed cell, 3 runs (cell with vacuum): from 30 s (20 atoms, 66 k-points, 5 steps) to 61 s (40 atoms, 36 k-points, 6 steps) on 16 vCPUs, summing to 2.5 min.", "r²SCAN single point, 8 runs: from 19 s (4 atoms, 3,179 k-points) to 1.9 min (8 atoms, 1,700 k-points) on 4 vCPUs, summing to 6.5 min.", "r²SCAN single point, 4 runs: from 10 s (8 atoms, 1,620 k-points) to 55 s (40 atoms, 81 k-points, cell with vacuum) on 16 vCPUs, summing to 2.4 min.", "Together these used 3.0 vCPU-hours.", "These runs were for 6 cuts of its faces together."]}}